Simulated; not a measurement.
{"formula": "CaPd4AuSn2", "space_group": "R-3m", "property": "electric field gradients and quadrupole couplings", "method": {"name": "r²SCAN", "program": "our DFT code", "known_error": "These runs use's own PAW data, which differ from the ground state's."}, "notes": ["The gradients are for atoms at rest. Vzz is the tensor's principal value of largest size. A coupling is the size of eQVzz/h, for the isotope's tabulated quadrupole moment Q (Stone, IAEA, INDC(NDS)-0833, 2021). A site's number counts its element's sites in the structure's order.", "Spin–orbit coupling is left out, which can move the gradients at and beside Au and Sn. In our tests it moved some heavy elements' by next to nothing, and Bi's in Bi₂Se₃ by over half."], "caution": "Some of these results are doubtful; see the notes after them.", "values": {"sites": {"Ca": {"Vzz_1e21_V_per_m2": -0.64, "asymmetry": 0.0, "isotope": "43Ca", "quadrupole_coupling_size_MHz": 0.629, "highest_NQR_line_MHz": 0.135}, "Pd1": {"Vzz_1e21_V_per_m2": 4.47, "asymmetry": 0.0, "isotope": "105Pd", "quadrupole_coupling_size_MHz": 71.3, "highest_NQR_line_MHz": 21.4}, "Pd2": {"Vzz_1e21_V_per_m2": -2.85, "asymmetry": 0.0, "isotope": "105Pd", "quadrupole_coupling_size_MHz": 45.5, "highest_NQR_line_MHz": 13.6}, "Au": {"Vzz_1e21_V_per_m2": -4.06, "asymmetry": 0.0, "Vzz_axis": "along c (towards a neighbouring Pd)", "isotope": "197Au", "quadrupole_coupling_size_MHz": 53.7, "highest_NQR_line_MHz": 26.8}, "Sn": {"Vzz_1e21_V_per_m2": 6.45, "asymmetry": 0.0}}}, "structure": {"cell": {"a": 4.627, "c": 23.272}, "sites": [["Ca", "3a", 0, 0, 0], ["Pd", "6c", 0, 0, 0.1261], ["Pd", "6c", 0, 0, 0.3841], ["Au", "3b", 0, 0, 0.5], ["Sn", "6c", 0, 0, 0.248]], "relaxed_in": "r²SCAN", "starting_structure": "a calculated one from the Alexandria database"}, "ground_state": {"method": "r²SCAN", "program": "our DFT code", "energy_above_hull_meV_per_atom": 107, "magnetic_order": "none"}, "notes_on_the_results": {"notes": ["By Löwdin's projections in our DFT code, Au's d orbitals hold 9.71 electrons, and dxy + dx²−y² − (dxz + dyz)/2 − dz² is +0.03, with z along the axis of Vzz. These counts move charge from anions to cations, so they compare only between sites with like neighbours, and to about 0.03 electron. A positive imbalance makes Vzz more positive, but uneven p orbitals, which aren't counted, often outweigh it.", "The gradient at Pd1 and Pd2 is what is left of large parts that cancel. In our repeats of gradients over 0.3 × 10²¹ V/m² that passed our other checks, our DFT code's and VASP's sizes differed by over a quarter at 3 of 36 sites of Pd.", "The gradient at Au is less sure than the known error says. Those of linear gold(I) were 11 to 38% too small, and those of square-planar gold(III) up to 1.9 mm/s off, most of all where the measured one is near zero.", "At Ca, Pd1, Pd2 and Sn, a coarser mesh of k-points may change the gradient by up to a quarter, or by 0.04 × 10²¹ V/m² where it is small."]}, "run_times": {"this_property": ["Our DFT code, r²SCAN single point with electric field gradients (8 atoms, 2,916 k-points): 2.1 min on 4 vCPUs (Intel Xeon).", "Our DFT code, r²SCAN single point with electric field gradients on a coarser k-mesh as a check (8 atoms, 1,372 k-points): 80 s on 4 vCPUs (Intel Xeon).", "Our DFT code, r²SCAN single point (8 atoms, 784 k-points): 50 s on 4 vCPUs (Intel Xeon).", "Together these used 17 vCPU-minutes."]}}